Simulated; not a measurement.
{"material": "amorphous Si₉₅Zr₅ oxynitride with 59% N", "nominal_atomic_percent": {"N": 35.81, "O": 24.89, "Si": 37.34, "Zr": 1.97}, "how_its_cells_were_made": "The learned potential PET-MAD-S 1.6 cooled 6 melts of about 100 atoms (starting temperature 3600 to 4300 K) at 79 to 94 K/ps, with its pressure corrected to DFT's, to 45% of their starting temperature, and then to 300 K in a few ps. VASP, in r²SCAN+rVV10 without spin, then relaxed each glass's atoms and volume at 0 K. Springs kept the hot anions from pairing. So fast a quench leaves more disorder than a real glass has, and the composition may really crystallise or unmix.", "cells": 6, "density": {"method": "The volume that VASP's r²SCAN+rVV10 gave after the learned potential's quench.", "known_error": "It was 4% from the measured density (root mean square) in 45 oxide glasses and dense films.", "g_per_cm3": 2.93}, "thermal_conductivity": {"method": "Calculated by the harmonic theory of Allen and Feldman, in r²SCAN+rVV10 without spin, by our plane-wave PAW DFT code. That relaxed each cell's atoms again at its volume, to 0.003 eV/Å, and found its force constants by perturbation theory, at 500 eV and Γ. They were interpolated to 4×4×4 wavevectors, with the long-ranged forces of the Born charges. A mode's diffusivity sums its couplings to the others by the heat flux, and we gave that sum's delta function a Gaussian's standard deviation of 1.7 meV, which is four spacings of the lower half of the modes. The modes have Bose–Einstein statistics, and the structure is frozen at every temperature. Anharmonicity, the long free paths of sound waves, any electrons' heat and a film's interfaces are left out.", "known_error": "It usually reads low, and it failed its check on films. For about 55 bulk oxide glasses at room temperature, it gave a median 0.8 of the measured value, and 0.65 to 1.1 for eight in ten. About a quarter of those were measured as diffusivities, which we multiplied by our own heat capacities. For 19 oxide and nitride films the median was 0.8 too, but that range was 0.5 to 1.6, and it predicted the changes between one laboratory's films no better than assuming none. In–Zn and In–Ga–Zn oxides read 0.45 to 0.75, and no oxide of Hf or Zr could be checked. Other temperatures are nearly unchecked, and the cold values can be much lower still, as Si₃N₄'s was at 100 K.", "numerical_tests": "In tests on three to fourteen oxide cells each, other k-points, a higher cutoff or HSE06 moved the value at 300 K by under 2%. Twice the atoms moved Al₂O₃'s by 2%, and SiO₂'s by −1 ± 8%. VASP's force constants, with our own sum, agreed within 3% in two cells.", "cautions": ["Some of these results are doubtful; see the notes after them."], "at_300_k_w_per_m_k": 1.11, "its_standard_error_over_the_cells": 0.02, "by_cell_at_300_k_w_per_m_k": {"1": 1.09, "2": 1.11, "3": 1.02, "4": 1.15, "5": 1.09, "6": 1.17}, "thermal_diffusivity_at_300_k_mm2_per_s": 0.565, "by_temperature_w_per_m_k": {"100 K": 0.431, "150 K": 0.674, "200 K": 0.86, "250 K": 1.0, "300 K": 1.11, "400 K": 1.25, "500 K": 1.34, "600 K": 1.4}, "notes_on_the_results": {"cautions": ["In cells 2, 4 and 6, halving or doubling the Gaussian changes the value at 100 K by 11 to 14%."]}}, "minimum_thermal_conductivity": {"method": "Cahill and Pohl's formula, for comparison, with the speeds of sound from Voigt's averages of VASP's r²SCAN+rVV10 elastic constants. For those a learned potential proposed how the ions follow a strain.", "known_error": "For about 75 oxides and nitrides, the value at 300 K was a median 1.0 times the measured one, and 0.7 to 1.6 for eight in ten. Such cells' Young's moduli average about a fifth under the measured ones, so the speeds are probably a tenth low.", "longitudinal_and_transverse_speeds_km_per_s": [8.38, 4.77], "at_300_k_w_per_m_k": 1.4, "at_high_temperature_w_per_m_k": 1.9}, "thermodynamics": {"method": "Our harmonic sums over the same r²SCAN+rVV10 modes of our DFT code, at constant volume.", "known_error": "They weren't checked against measurements. They leave out anharmonicity, expansion, the glass transition and the configurational entropy.", "heat_capacity_j_per_g_k": {"100 K": 0.185, "150 K": 0.329, "200 K": 0.459, "250 K": 0.573, "300 K": 0.669, "400 K": 0.814, "500 K": 0.91, "600 K": 0.975}, "vibrational_entropy_at_300_k_j_per_k_and_mole_of_atoms": 11.5, "zero_point_energy_mev_per_atom": 107.0}, "vibrations": {"method": "Our sums over the same harmonic r²SCAN+rVV10 modes and Allen–Feldman diffusivities of our DFT code, with the cells pooled. A participation ratio is 1 where all atoms share a mode's energy equally.", "known_error": "They weren't checked against measurements. In four cells of various glasses, VASP's wavenumbers agreed within about 5 cm⁻¹ (root mean square). So small a cell describes the lowest band poorly, and overstates a localised mode's participation ratio.", "columns": ["per cent of the modes", "their mean diffusivity in mm²/s", "per cent of the conductivity at 300 K", "their mean participation ratio at Γ", "per cent of the infrared intensity at Γ, by the Born charges of every cell"], "by_wavenumber_per_cm": {"0 to 100": [2.0, 1.477, 9.2, 0.22, 0.1], "100 to 200": [9.1, 0.795, 21.4, 0.39, 0.6], "200 to 300": [12.0, 0.672, 22.2, 0.46, 1.4], "300 to 400": [13.2, 0.598, 19.4, 0.49, 3.1], "400 to 500": [11.7, 0.474, 12.0, 0.47, 6.8], "500 to 600": [7.9, 0.408, 5.8, 0.41, 5.5], "600 to 700": [7.7, 0.337, 3.8, 0.35, 5.8], "700 to 800": [8.5, 0.219, 2.2, 0.3, 11.5], "800 to 900": [8.0, 0.214, 1.6, 0.25, 23.2], "900 to 1000": [7.7, 0.22, 1.2, 0.2, 22.0], "1000 to 1100": [6.6, 0.262, 0.9, 0.19, 12.2], "1100 to 1200": [4.3, 0.237, 0.4, 0.13, 5.6], "1200 to 1300": [1.2, 0.061, 0.0, 0.03, 1.5], "1300 to 1400": [0.2, 0.034, 0.0, 0.02, 0.5]}}, "dielectric_response": {"method": "Perturbation theory in r²SCAN+rVV10 by our DFT code, on a shifted 2×2×2 mesh, with the ions' part from the harmonic modes at Γ. One soft mode can dominate that part in a cell, so these are medians over every cell.", "known_error": "These weren't themselves checked against measurements. In 356 oxide cells both constants were a median 2% above those of a method in VASP, whose static constant erred by about 25% against measured oxides. That one was 1.6 to 1.8 times too high for five of nine films with much La or Zr, and only 0.4 to 0.6 of the four highest measured constants, those of Nb₂O₅, SrTa₂O₆, LaLuO₃ and a bismuth borate.", "electronic_dielectric_constant": 3.4, "static_dielectric_constant": 7.22, "mean_born_charges_e": {"N": -2.3, "O": -1.93, "Si": 3.25, "Zr": 4.53}}, "run_times": ["r²SCAN+rVV10 relaxation, perturbation theory with a field and Allen–Feldman sums in our DFT code, 6 runs (99 to 102 atoms): 243 to 449 s each on 16 vCPUs (AMD EPYC)."]}